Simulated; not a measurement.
{"formula": "TiCl3", "space_group": "C2/c", "property": "Bader charges", "method": {"name": "r²SCAN+U+rVV10 (U = 1.4 eV on Ti), with Bader's analysis of the density", "program": "our DFT code", "known_error": "In our tests on over 100 crystals, our DFT code's and VASP's mean charges of an element differed by 0.01 e in the median, and by about 0.3 e at most, in perchlorates, where our DFT code's match a calculation with all the electrons."}, "notes": ["A Bader charge is not an oxidation state: in a salt it's usually smaller, and in an alloy it also counts how the atoms share the space.", "Our own script averages the atoms' charges, and gives any maximum of the density on a bond between two like atoms of a non-metal or metalloid to those atoms.", "The remaining notes are on the crystal's structure and ground state.", "In our tests on five chlorides and bromides, the gap in r²SCAN with a U was up to 1.5 eV too narrow.", "r²SCAN+U+rVV10 can choose the wrong magnetic order, or give one to a crystal that really has none.", "A U can give moments to a compound with one d electron that really has none, as it does the metal SrVO₃, and VO₂, whose ions really pair.", "With a U, an order of the d orbitals can distort a crystal far more than it really does."], "caution": "The crystal's structure or ground state is in some doubt; see the notes after the results.", "structure": {"cell": {"a": 6.107, "b": 10.847, "c": 11.642, "beta": 90.56}, "sites": [["Ti", "4e", 0, 0.0062, 0.25], ["Ti", "4e", 0, 0.328, 0.25], ["Cl", "8f", 0.149, 0.1673, 0.1291], ["Cl", "8f", 0.181, 0.1564, 0.6315], ["Cl", "8f", 0.1806, 0.4907, 0.1317]], "relaxed_in": "r²SCAN+U+rVV10 (U = 1.4 eV on Ti)", "starting_structure": "a measured one from the Crystallography Open Database"}, "values": {"mean_charges_e": {"Ti": 1.92, "Cl": -0.64}, "mean_basin_volumes_Å3": {"Ti": 9.5, "Cl": 28.9}}, "ground_state": {"method": "r²SCAN+U+rVV10", "program": "our DFT code", "energy_above_hull_meV_per_atom": 0, "magnetic_order": "antiferromagnetic", "kind_of_order_is_decided_in_this_method": false}, "notes_on_the_results": {"notes": ["The remaining notes are on the crystal's structure and ground state.", "The crystal's relaxation began in space group P-31c with 16 atoms in the primitive cell, and didn't keep that symmetry.", "The magnetic order is undecided, since the lowest states are too close to rank with confidence."]}, "run_times": {"this_property": ["Our DFT code, r²SCAN+U+rVV10 single point with Bader charges (32 atoms, 48 k-points, spin-polarised): 45 s on 16 vCPUs (AMD EPYC)."]}}